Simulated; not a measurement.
{"formula": "Mn2CrO5", "space_group": "P2/c", "property": "electronic permittivity and Born charges", "method": {"name": "HSE06 perturbation theory, with the ions held, on the structure from r²SCAN+U (U = 1.7 eV on Mn and 1 eV on Cr), in its magnetic order", "program": "dft", "known_error": "In our tests of HSE06 on 15 magnetic insulators, beside four in which it gave no value or didn't finish, the electronic permittivity was typically 6% from the measured one, and no crystal's mean error was much over 10%, except in two compounds of Eu, whose values were 20 and 51% too high."}, "notes": ["The indices and the reflectance, at normal incidence, hold well below the gap and above the vibrations, and the polarisability is by Clausius and Mossotti's relation. A single permittivity is a mean over directions, and the single index and the reflectance follow from the mean electronic permittivity. The principal indices are listed lowest first, and the birefringence is their spread.", "Tensors have x along a and y in the plane of a and b, and a Born tensor is that of the atom at its site's listed position, with a row for each direction of the field. An element's sites are numbered in the structure's order.", "The structure's stability wasn't tested in HSE06.", "The remaining notes are on the crystal's structure and ground state.", "In our tests on oxides, the gap in r²SCAN with a U missed measured ones by 0.5 eV on average, and was about as often too wide as too narrow.", "r²SCAN+U can choose the wrong magnetic order, or give one to a crystal that really has none."], "caution": "Some of these results are doubtful; see the notes after them.", "values": {"electronic_permittivity": 6.87, "refractive_index": 2.62, "principal_refractive_indices": [2.519, 2.633, 2.708], "birefringence": 0.19, "reflectance_below_the_gap": 0.2, "electronic_polarisability_Å3_per_formula_unit": 12.6, "electronic_permittivity_tensor": [[6.49, 0, 0.26], [0, 7.34, 0], [0.26, 0, 6.79]], "born_charges_e": [{"site": "Mn1", "mean": 3.82, "tensor": [[4.01, 0.28, 0.21], [-0.35, 3.67, -0.18], [0.27, -0.65, 3.79]]}, {"site": "Mn2", "mean": 4.13, "tensor": [[3.95, 0.4, 0.7], [-0.14, 3.91, 0.49], [0.67, 0.22, 4.52]]}, {"site": "Cr", "mean": 3.21, "tensor": [[2.81, 0.2, -0.53], [-0.91, 4.09, -0.14], [-0.23, -0.59, 2.71]]}, {"site": "O1", "mean": -2.29, "tensor": [[-2.67, 0, -0.39], [0, -2.77, 0], [-0.56, 0, -1.44]]}, {"site": "O2", "mean": -2.53, "tensor": [[-2.65, 0, -0.58], [0, -3.39, 0], [-0.86, 0, -1.54]]}, {"site": "O3", "mean": -2.33, "tensor": [[-3.26, 0.22, -0.08], [0.06, -2.25, 0.55], [-0.34, 0.58, -1.47]]}, {"site": "O4", "mean": -1.99, "tensor": [[-1.11, -0.58, 0.16], [-0.45, -2.43, -0.28], [0.02, -0.47, -2.43]]}, {"site": "O5", "mean": -2.18, "tensor": [[-1.03, -0.46, 0.27], [-0.32, -2.13, -0.98], [0.03, -0.94, -3.39]]}, {"site": "O6", "mean": -2.24, "tensor": [[-2.71, 0.74, -0.25], [0.64, -1.78, -0.22], [0.29, 0.08, -2.23]]}]}, "structure": {"cell": {"a": 6.985, "b": 4.961, "c": 9.827, "beta": 110.12}, "sites": [["Mn", "4g", 0.1504, 0.2308, 0.3867], ["Mn", "4g", 0.3388, 0.2359, 0.1282], ["Cr", "4g", 0.2528, 0.2719, 0.7538], ["O", "2e", 0, 0.524, 0.25], ["O", "2f", 0.5, 0.9273, 0.25], ["O", "4g", 0.1159, 0.0597, 0.1576], ["O", "4g", 0.2214, 0.4372, 0.5688], ["O", "4g", 0.2883, 0.096, 0.9441], ["O", "4g", 0.3861, 0.3794, 0.328]], "relaxed_in": "r²SCAN+U (U = 1.7 eV on Mn and 1 eV on Cr)", "starting_structure": "a calculated one from the Open Quantum Materials Database"}, "ground_state": {"method": "r²SCAN+U", "program": "dft", "energy_above_hull_meV_per_atom": 42, "magnetic_order": "ferromagnetic"}, "notes_on_the_results": {"notes": ["Where the gap without exact exchange is narrow or closed, as it is here, HSE06's electronic permittivity can be far off.", "The remaining notes are on the crystal's structure and ground state.", "The crystal's relaxation began in space group C2/c with 16 atoms in the primitive cell, and didn't keep that symmetry.", "The gap depends on the magnetic order: on the k-points of the final runs in r²SCAN+U, an order with opposed spins at +10.2 meV per Mn or Cr atom has a gap about 0.5 eV wider than the given order's."]}, "run_times": {"this_property": ["HSE06 single point (32 atoms, 36 k-points, spin-polarised): 8.3 min on 16 vCPUs (AMD EPYC).", "HSE06 DFPT permittivity and Born charges with their ground state (32 atoms, 36 k-points, further k-points of its own for the field's response, spin-polarised): 33 min on 32 vCPUs (Intel Xeon).", "Together these used 20 vCPU-hours."]}}